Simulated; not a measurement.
{"formula": "V5Cr4Rh", "space_group": "P4/mmm", "property": "orbital make-up of the electronic states", "method": {"name": "r²SCAN, with Löwdin's projections of the states", "program": "our DFT code", "known_error": "In our tests on 61 crystals, our DFT code and VASP agreed within 0.05 eV on a centre and 1 point on a share nine times in ten, but another choice of orbitals often changes a share by 10 to 60% of itself, and typically moves a centre by 0.1 eV, or by 0.3 for an early metal's d and 0.7 for a metal's p."}, "notes": ["Our DFT code projects the states on free atoms' orbitals, made orthogonal by Löwdin's method, and our own script averages over energy, so counts and shares are approximate.", "A shell's centre is the mean energy of the middle 80% of its filled states, over all its element's atoms, and its marks are the means around their 10% and 90% points. Its count includes its share of the bonds, so a formally empty shell has one too.", "Energies are from the Fermi level, and states are counted down to −12 eV, or −17 for V 3d and Cr 3d. A shell may have gaps between its marks, so its centre is a mean and needn't be a level. Weight in a distant band can pull a mark far out, and the centre too.", "Densities of states are of both spins, and are converged to about 5%, except beside narrow peaks and in dips. Those at the Fermi level are averaged over about 0.1 eV, so beside a steep edge they take in its tail.", "The rest of the states lies in shells that aren't named, such as most elements' outer s, or in no orbital, as between the atoms. Most metals' empty p shells aren't projected on, so their neighbours' counts and shares take in part of that weight.", "The remaining notes are on the crystal's structure and ground state.", "r²SCAN puts the magnetic metals Cr, Fe and Co too low in energy beside many of their compounds, so one that has been made can seem unstable, most of all where that element is among its competing phases.", "r²SCAN can give a metal moments that are too large, or that the real one lacks, and can choose the wrong order."], "structure": {"cell": {"a": 2.945, "c": 14.808}, "sites": [["V", "1a", 0, 0, 0], ["V", "2g", 0, 0, 0.1984], ["V", "2g", 0, 0, 0.3919], ["Cr", "2h", 0.5, 0.5, 0.0993], ["Cr", "2h", 0.5, 0.5, 0.2985], ["Rh", "1d", 0.5, 0.5, 0.5]], "relaxed_in": "r²SCAN", "starting_structure": "a calculated one from the Alexandria database"}, "values": {"filled_shells": {"V 3d": {"electrons_per_atom": 3.9, "centre_eV": -1.81, "lower_mark_eV": -3.7, "upper_mark_eV": -0.4}, "Cr 3d": {"electrons_per_atom": 5.2, "centre_eV": -1.73, "lower_mark_eV": -3.3, "upper_mark_eV": -0.5}, "Rh 4d": {"electrons_per_atom": 8.3, "centre_eV": -3.7, "lower_mark_eV": -5.1, "upper_mark_eV": -1.7}}, "states_at_the_fermi_level_per_eV_per_atom": 0.74, "mean_states_per_eV_per_atom_in_ranges_from_the_fermi_level": {"−1.5 to 0 eV": 1.37, "−0.3 to 0 eV": 0.83, "0 to 0.3 eV": 0.72, "0 to 1.5 eV": 0.76}, "shares_at_the_fermi_level_percent": {"V 3d": 57, "Cr 3d": 23, "Rh 4d": 6, "the rest": 14}, "states_at_the_fermi_level_per_eV_per_atom_of_its_element": {"V 3d": 0.84, "Cr 3d": 0.43, "Rh 4d": 0.45}}, "ground_state": {"method": "r²SCAN", "program": "our DFT code", "energy_above_hull_meV_per_atom": 63, "magnetic_order": "ferrimagnetic"}, "notes_on_the_results": {"notes": ["Within 1.5 eV of the Fermi level the density of states, per eV and atom and averaged over about 0.1 eV, is highest (1.81) at −1.10 eV. Within 1.5 eV of the Fermi level it is lowest (0.56) at +0.35 eV."]}, "run_times": {"this_property": ["Our DFT code, r²SCAN single point with density of states (10 atoms, 432 k-points, 2,420-point k-mesh for the density of states, spin-polarised): 44 s on 16 vCPUs (AMD EPYC)."]}}